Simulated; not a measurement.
{"material": "amorphous Ge₀.₆Al₀.₄O₁.₁N₀.₄₇ on 4H-SiC", "family": "amorphous insulators on GaN and silicon carbide", "design": {"channel": "4H-SiC", "host": "Ge", "guest": "Al", "share": 0.4, "nitrogen": 0.3}, "what": "one periodic stack of amorphous Ge₀.₆Al₀.₄O₁.₁N₀.₄₇ and 4H-SiC(0001), with two interfaces", "formula": "Al18C120Ge27H24N24O57Si120", "method": "Quenched from the melt with the learned potential PET-MAD, and partly relaxed in r²SCAN with the channel's inner planes held. The barriers use this stack's line-up, HSE06 edges for the channel, and dielectric-dependent PBE0 edges for the vibrating glass. The channel is two mirrored halves, whose backs are capped with hydrogen and face each other across a gap.", "check_against_measurements": {"summary": "Barriers for holes were compared with 18 photoemission values from three groups, mostly of simple oxides on GaN. A change of insulator within one group's values was 0.63 eV off, against 1.03 eV for predicting no change, but among the metal oxides alone it was hardly better than predicting no change. Barriers for electrons failed the same check (1.6 eV off, no better than no change), and oxynitrides, the interface's own dipole and the other properties are unchecked.", "properties": {"barrier for holes": {"bar": "missed, with an error in a change of 0.63 eV, where 0.5 was allowed and predicting no change gives 1.03", "least_change_taken_as_resolved": "0.65 eV"}}, "failed": {"barrier for electrons": "an error in a change of 1.63 eV, against a bar of 0.50 and 1.60 for predicting no change"}}, "known_limit": "Against 12 measured cases on GaN and SiC, ten of this method's conduction edges were within about 0.8 eV, as often high as low. MgO's was about 3 eV too low, and that of an oxide of Al and Ti 1.5 eV too high. So a change in the barrier for electrons between insulators was no better than predicting none.", "caveats": ["By our own rule, a cell is partly crystallised if its cations' strongest Bragg peak is over half a perfect crystal's. Glassy ones have 0.15 to 0.4 of it, and some lie between.", "The hybrid's gaps of these glasses can miss those of real films by about 2 eV either way. Silica's is 9.9 eV against a measured 8.9 (Afanas'ev and Stesmans, 2000), and MgO's barriers on GaN are 2.3 eV for holes and 0.1 for electrons, against a measured 1.2 and 2.8 (Supardan and colleagues, 2019)."], "quench_ps": 13.8, "partly_crystallised": false, "strongest_bragg_peak_of_the_cations": 0.226, "barriers_ev": {"electrons": -0.172, "holes": 2.153}, "r2scan_gap_at_one_k_point_ev": 1.436, "largest_force_left_ev_angstrom": 1.191, "structure_from_learned_potential": {"lattice_angstrom": [[9.228, 5.328, 0.0], [-9.228, 5.328, 0.0], [0.0, 0.0, 46.836]], "sites_fractional": [["Si", 0.9963, 0.4972, 0.5862], ["Si", 0.1686, 0.8355, 0.5864], ["Si", 0.002, 0.0008, 0.5861], ["Si", 0.1692, 0.3368, 0.5874], ["Si", 0.331, 0.6705, 0.5882], ["Si", 0.334, 0.1692, 0.5833], ["Si", 0.4979, 0.4987, 0.5842], ["Si", 0.6647, 0.8292, 0.5842], ["Si", 0.5007, 0.9976, 0.5847], ["Si", 0.6607, 0.325, 0.587], ["Si", 0.8297, 0.6632, 0.5834], ["Si", 0.8346, 0.1615, 0.585], ["C", 0.1639, 0.6664, 0.5727], ["C", 0.3344, 0.9993, 0.5714], ["C", 0.1653, 0.1675, 0.5716], ["C", 0.3335, 0.5039, 0.5725], ["C", 0.4989, 0.8317, 0.5717], ["C", 0.5016, 0.3339, 0.571], ["C", 0.6646, 0.6641, 0.5701], ["C", 0.8334, 0.9953, 0.5715], ["C", 0.6666, 0.1641, 0.5719], ["C", 0.8281, 0.494, 0.5724], ["C", 0.0008, 0.8331, 0.5719], ["C", 0.0001, 0.3328, 0.5716], ["Si", 0.1662, 0.6664, 0.5323], ["Si", 0.3331, 0.9992, 0.5315], ["Si", 0.1657, 0.167, 0.5317], ["Si", 0.3327, 0.501, 0.5322], ["Si", 0.4994, 0.8327, 0.5316], ["Si", 0.5009, 0.3338, 0.5313], ["Si", 0.6661, 0.6662, 0.5308], ["Si", 0.8338, 0.9993, 0.5315], ["Si", 0.6667, 0.1666, 0.5317], ["Si", 0.832, 0.498, 0.5319], ["Si", 0.0006, 0.8337, 0.5317], ["Si", 0.0005, 0.3335, 0.532], ["C", 0.1667, 0.5, 0.518], ["C", 0.3333, 0.8333, 0.518], ["C", 0.1667, 1.0, 0.518], ["C", 0.3333, 0.3333, 0.518], ["C", 0.5, 0.6667, 0.518], ["C", 0.5, 0.1667, 0.518], ["C", 0.6667, 0.5, 0.518], ["C", 0.8333, 0.8333, 0.518], ["C", 0.6667, 1.0, 0.518], ["C", 0.8333, 0.3333, 0.518], ["C", 0.0, 0.6667, 0.518], ["C", 0.0, 0.1667, 0.518], ["Si", 0.1667, 0.5, 0.4776], ["Si", 0.3333, 0.8333, 0.4776], ["Si", 0.1667, 1.0, 0.4776], ["Si", 0.3333, 0.3333, 0.4776], ["Si", 0.5, 0.6667, 0.4776], ["Si", 0.5, 0.1667, 0.4776], ["Si", 0.6667, 0.5, 0.4776], ["Si", 0.8333, 0.8333, 0.4776], ["Si", 0.6667, 1.0, 0.4776], ["Si", 0.8333, 0.3333, 0.4776], ["Si", 0.0, 0.6667, 0.4776], ["Si", 0.0, 0.1667, 0.4776], ["C", 0.1667, 0.6667, 0.4641], ["C", 0.3333, 0.0, 0.4641], ["C", 0.1667, 0.1667, 0.4641], ["C", 0.3333, 0.5, 0.4641], ["C", 0.5, 0.8333, 0.4641], ["C", 0.5, 0.3333, 0.4641], ["C", 0.6667, 0.6667, 0.4641], ["C", 0.8333, 0.0, 0.4641], ["C", 0.6667, 0.1667, 0.4641], ["C", 0.8333, 0.5, 0.4641], ["C", 0.0, 0.8333, 0.4641], ["C", 0.0, 0.3333, 0.4641], ["Si", 0.1667, 0.6667, 0.4238], ["Si", 0.3333, 0.0, 0.4238], ["Si", 0.1667, 0.1667, 0.4238], ["Si", 0.3333, 0.5, 0.4238], ["Si", 0.5, 0.8333, 0.4238], ["Si", 0.5, 0.3333, 0.4238], ["Si", 0.6667, 0.6667, 0.4238], ["Si", 0.8333, 0.0, 0.4238], ["Si", 0.6667, 0.1667, 0.4238], ["Si", 0.8333, 0.5, 0.4238], ["Si", 0.0, 0.8333, 0.4238], ["Si", 0.0, 0.3333, 0.4238], ["C", 1.0, 0.5, 0.4105], ["C", 0.1667, 0.8333, 0.4105], ["C", 0.0, 0.0, 0.4105], ["C", 0.1667, 0.3333, 0.4105], ["C", 0.3333, 0.6667, 0.4105], ["C", 0.3333, 0.1667, 0.4105], ["C", 0.5, 0.5, 0.4105], ["C", 0.6667, 0.8333, 0.4105], ["C", 0.5, 1.0, 0.4105], ["C", 0.6667, 0.3333, 0.4105], ["C", 0.8333, 0.6667, 0.4105], ["C", 0.8333, 0.1667, 0.4105], ["Si", 1.0, 0.5, 0.3701], ["Si", 0.1667, 0.8333, 0.3701], ["Si", 0.0, 0.0, 0.3701], ["Si", 0.1667, 0.3333, 0.3701], ["Si", 0.3333, 0.6667, 0.3701], ["Si", 0.3333, 0.1667, 0.3701], ["Si", 0.5, 0.5, 0.3701], ["Si", 0.6667, 0.8333, 0.3701], ["Si", 0.5, 1.0, 0.3701], ["Si", 0.6667, 0.3333, 0.3701], ["Si", 0.8333, 0.6667, 0.3701], ["Si", 0.8333, 0.1667, 0.3701], ["C", 0.1667, 0.6667, 0.3566], ["C", 0.3333, 0.0, 0.3566], ["C", 0.1667, 0.1667, 0.3566], ["C", 0.3333, 0.5, 0.3566], ["C", 0.5, 0.8333, 0.3566], ["C", 0.5, 0.3333, 0.3566], ["C", 0.6667, 0.6667, 0.3566], ["C", 0.8333, 0.0, 0.3566], ["C", 0.6667, 0.1667, 0.3566], ["C", 0.8333, 0.5, 0.3566], ["C", 0.0, 0.8333, 0.3566], ["C", 0.0, 0.3333, 0.3566], ["H", 0.1667, 0.6667, 0.3338], ["H", 0.3333, 0.0, 0.3338], ["H", 0.1667, 0.1667, 0.3338], ["H", 0.3333, 0.5, 0.3338], ["H", 0.5, 0.8333, 0.3338], ["H", 0.5, 0.3333, 0.3338], ["H", 0.6667, 0.6667, 0.3338], ["H", 0.8333, 0.0, 0.3338], ["H", 0.6667, 0.1667, 0.3338], ["H", 0.8333, 0.5, 0.3338], ["H", 0.0, 0.8333, 0.3338], ["H", 0.0, 0.3333, 0.3338], ["Si", 0.0006, 0.5034, 0.9997], ["Si", 0.17, 0.8398, 0.0005], ["Si", 0.9986, 0.0073, 0.9988], ["Si", 0.1635, 0.3355, 0.0], ["Si", 0.3325, 0.6709, 0.9997], ["Si", 0.3316, 0.1737, 0.9969], ["Si", 0.4993, 0.5013, 0.9981], ["Si", 0.6627, 0.8346, 0.9988], ["Si", 0.4993, 0.0045, 0.0004], ["Si", 0.6679, 0.3372, 0.0005], ["Si", 0.8323, 0.6691, 0.9996], ["Si", 0.8315, 0.1718, 0.003], ["C", 0.1668, 0.6701, 0.0137], ["C", 0.3338, 0.0076, 0.0129], ["C", 0.1659, 0.1693, 0.013], ["C", 0.3336, 0.5029, 0.0123], ["C", 0.4998, 0.8368, 0.0136], ["C", 0.4997, 0.3364, 0.0123], ["C", 0.6653, 0.6682, 0.0126], ["C", 0.8295, 0.0009, 0.0135], ["C", 0.6638, 0.1701, 0.0141], ["C", 0.8333, 0.5042, 0.0138], ["C", 0.9992, 0.8376, 0.0122], ["C", 0.0002, 0.3383, 0.0147], ["Si", 0.1668, 0.6669, 0.0537], ["Si", 0.3332, 0.0018, 0.0533], ["Si", 0.1666, 0.1666, 0.0532], ["Si", 0.3336, 0.5005, 0.0531], ["Si", 0.5003, 0.8339, 0.0536], ["Si", 0.4996, 0.3339, 0.0531], ["Si", 0.6663, 0.6666, 0.0533], ["Si", 0.8325, 0.9994, 0.0537], ["Si", 0.6657, 0.1671, 0.0542], ["Si", 0.8334, 0.5011, 0.0538], ["Si", 0.9997, 0.8341, 0.0532], ["Si", 0.0007, 0.3347, 0.0542], ["C", 0.1667, 0.5, 0.0671], ["C", 0.3333, 0.8333, 0.0671], ["C", 0.1667, 1.0, 0.0671], ["C", 0.3333, 0.3333, 0.0671], ["C", 0.5, 0.6667, 0.0671], ["C", 0.5, 0.1667, 0.0671], ["C", 0.6667, 0.5, 0.0671], ["C", 0.8333, 0.8333, 0.0671], ["C", 0.6667, 1.0, 0.0671], ["C", 0.8333, 0.3333, 0.0671], ["C", 0.0, 0.6667, 0.0671], ["C", 0.0, 0.1667, 0.0671], ["Si", 0.1667, 0.5, 0.1075], ["Si", 0.3333, 0.8333, 0.1075], ["Si", 0.1667, 1.0, 0.1075], ["Si", 0.3333, 0.3333, 0.1075], ["Si", 0.5, 0.6667, 0.1075], ["Si", 0.5, 0.1667, 0.1075], ["Si", 0.6667, 0.5, 0.1075], ["Si", 0.8333, 0.8333, 0.1075], ["Si", 0.6667, 1.0, 0.1075], ["Si", 0.8333, 0.3333, 0.1075], ["Si", 0.0, 0.6667, 0.1075], ["Si", 0.0, 0.1667, 0.1075], ["C", 0.1667, 0.6667, 0.121], ["C", 0.3333, 0.0, 0.121], ["C", 0.1667, 0.1667, 0.121], ["C", 0.3333, 0.5, 0.121], ["C", 0.5, 0.8333, 0.121], ["C", 0.5, 0.3333, 0.121], ["C", 0.6667, 0.6667, 0.121], ["C", 0.8333, 0.0, 0.121], ["C", 0.6667, 0.1667, 0.121], ["C", 0.8333, 0.5, 0.121], ["C", 0.0, 0.8333, 0.121], ["C", 0.0, 0.3333, 0.121], ["Si", 0.1667, 0.6667, 0.1613], ["Si", 0.3333, 0.0, 0.1613], ["Si", 0.1667, 0.1667, 0.1613], ["Si", 0.3333, 0.5, 0.1613], ["Si", 0.5, 0.8333, 0.1613], ["Si", 0.5, 0.3333, 0.1613], ["Si", 0.6667, 0.6667, 0.1613], ["Si", 0.8333, 0.0, 0.1613], ["Si", 0.6667, 0.1667, 0.1613], ["Si", 0.8333, 0.5, 0.1613], ["Si", 0.0, 0.8333, 0.1613], ["Si", 0.0, 0.3333, 0.1613], ["C", 1.0, 0.5, 0.1746], ["C", 0.1667, 0.8333, 0.1746], ["C", 0.0, 0.0, 0.1746], ["C", 0.1667, 0.3333, 0.1746], ["C", 0.3333, 0.6667, 0.1746], ["C", 0.3333, 0.1667, 0.1746], ["C", 0.5, 0.5, 0.1746], ["C", 0.6667, 0.8333, 0.1746], ["C", 0.5, 1.0, 0.1746], ["C", 0.6667, 0.3333, 0.1746], ["C", 0.8333, 0.6667, 0.1746], ["C", 0.8333, 0.1667, 0.1746], ["Si", 1.0, 0.5, 0.215], ["Si", 0.1667, 0.8333, 0.215], ["Si", 0.0, 0.0, 0.215], ["Si", 0.1667, 0.3333, 0.215], ["Si", 0.3333, 0.6667, 0.215], ["Si", 0.3333, 0.1667, 0.215], ["Si", 0.5, 0.5, 0.215], ["Si", 0.6667, 0.8333, 0.215], ["Si", 0.5, 1.0, 0.215], ["Si", 0.6667, 0.3333, 0.215], ["Si", 0.8333, 0.6667, 0.215], ["Si", 0.8333, 0.1667, 0.215], ["C", 0.1667, 0.6667, 0.2285], ["C", 0.3333, 0.0, 0.2285], ["C", 0.1667, 0.1667, 0.2285], ["C", 0.3333, 0.5, 0.2285], ["C", 0.5, 0.8333, 0.2285], ["C", 0.5, 0.3333, 0.2285], ["C", 0.6667, 0.6667, 0.2285], ["C", 0.8333, 0.0, 0.2285], ["C", 0.6667, 0.1667, 0.2285], ["C", 0.8333, 0.5, 0.2285], ["C", 0.0, 0.8333, 0.2285], ["C", 0.0, 0.3333, 0.2285], ["H", 0.1667, 0.6667, 0.2513], ["H", 0.3333, 0.0, 0.2513], ["H", 0.1667, 0.1667, 0.2513], ["H", 0.3333, 0.5, 0.2513], ["H", 0.5, 0.8333, 0.2513], ["H", 0.5, 0.3333, 0.2513], ["H", 0.6667, 0.6667, 0.2513], ["H", 0.8333, 0.0, 0.2513], ["H", 0.6667, 0.1667, 0.2513], ["H", 0.8333, 0.5, 0.2513], ["H", 0.0, 0.8333, 0.2513], ["H", 0.0, 0.3333, 0.2513], ["Ge", 0.1462, 0.1577, 0.7528], ["N", 0.2902, 0.3494, 0.7499], ["Ge", 0.8606, 0.733, 0.8473], ["N", 0.3192, 0.5609, 0.7977], ["O", 0.0026, 0.2363, 0.6653], ["O", 0.4963, 0.9917, 0.6202], ["Ge", 0.3718, 0.7748, 0.7062], ["Ge", 0.8084, 0.9456, 0.8851], ["N", 0.7179, 0.4171, 0.7432], ["O", 0.4924, 0.002, 0.9655], ["O", 0.8378, 0.1911, 0.9686], ["N", 0.4854, 0.8421, 0.6756], ["O", 0.7218, 0.1485, 0.7698], ["N", 0.9801, 0.0158, 0.9623], ["O", 0.6607, 0.9469, 0.9012], ["Al", 0.8376, 0.3003, 0.8304], ["O", 0.5839, 0.365, 0.8593], ["O", 0.483, 0.9442, 0.8558], ["Ge", 0.6562, 0.6577, 0.6347], ["O", 0.7581, 0.8103, 0.8598], ["O", 0.1816, 0.1098, 0.7885], ["Ge", 0.9849, 0.8074, 0.6356], ["O", 0.3766, 0.9014, 0.7304], ["O", 0.3313, 0.7019, 0.6217], ["O", 0.3655, 0.8632, 0.9122], ["O", 0.9406, 0.8174, 0.7766], ["O", 0.5124, 0.4723, 0.7104], ["Al", 0.9926, 0.3354, 0.6343], ["Ge", 0.9725, 0.5587, 0.8928], ["Ge", 0.21, 0.5346, 0.8284], ["O", 0.0552, 0.7162, 0.9138], ["Al", 0.3602, 0.1647, 0.8003], ["O", 0.9088, 0.5048, 0.6874], ["O", 0.642, 0.2976, 0.6221], ["Ge", 0.0167, 0.676, 0.9498], ["Ge", 0.8658, 0.4405, 0.7222], ["O", 0.5384, 0.3765, 0.9163], ["N", 0.0097, 0.9931, 0.6243], ["Ge", 0.9024, 0.0628, 0.6449], ["O", 0.8588, 0.8579, 0.9114], ["N", 0.804, 0.948, 0.6737], ["O", 0.3418, 0.1808, 0.6171], ["Al", 0.3747, 0.3307, 0.9363], ["Ge", 0.0593, 0.8475, 0.7467], ["O", 0.472, 0.9182, 0.7955], ["N", 0.8434, 0.158, 0.6207], ["O", 0.9311, 0.3299, 0.7299], ["O", 0.4599, 0.3517, 0.8069], ["O", 0.6617, 0.8144, 0.619], ["N", 0.8212, 0.6654, 0.6198], ["N", 0.9894, 0.504, 0.9633], ["Al", 0.9421, 0.2769, 0.8858], ["O", 0.9385, 0.1183, 0.875], ["O", 0.9843, 0.4833, 0.6207], ["N", 0.1679, 0.3486, 0.6228], ["O", 0.5584, 0.1474, 0.9023], ["Ge", 0.4862, 0.6605, 0.9463], ["N", 0.6586, 0.818, 0.961], ["Al", 0.6555, 0.2731, 0.772], ["O", 0.7207, 0.8849, 0.7883], ["Ge", 0.65, 0.5476, 0.7356], ["Ge", 0.0399, 0.6923, 0.6896], ["O", 0.8046, 0.3033, 0.868], ["O", 0.9703, 0.1195, 0.755], ["Ge", 0.6321, 0.4409, 0.8254], ["N", 0.803, 0.4436, 0.9153], ["O", 0.0174, 0.8754, 0.8343], ["Ge", 0.6524, 0.3259, 0.8904], ["O", 0.0227, 0.4016, 0.8261], ["Ge", 0.347, 0.4671, 0.7178], ["O", 0.3561, 0.6332, 0.7276], ["N", 0.3453, 0.687, 0.9629], ["N", 0.5873, 0.589, 0.7675], ["N", 0.3761, 0.0373, 0.6635], ["O", 0.6608, 0.6491, 0.6704], ["N", 0.5031, 0.5024, 0.9601], ["N", 0.1769, 0.8356, 0.9639], ["O", 0.2188, 0.7041, 0.8323], ["N", 0.7388, 0.6275, 0.8187], ["O", 0.2671, 0.437, 0.6851], ["Al", 0.1948, 0.3057, 0.6596], ["O", 0.2503, 0.341, 0.9127], ["Al", 0.9902, 0.1874, 0.9493], ["Ge", 0.3398, 0.1355, 0.6989], ["O", 0.304, 0.5013, 0.8572], ["Al", 0.3475, 0.8362, 0.6474], ["Al", 0.3578, 0.8795, 0.8291], ["O", 0.6846, 0.3457, 0.9651], ["Ge", 0.4009, 0.4793, 0.7806], ["N", 0.1465, 0.0199, 0.7279], ["Al", 0.2355, 0.0519, 0.6417], ["Al", 0.839, 0.1481, 0.7413], ["Ge", 0.6684, 0.0047, 0.7974], ["Al", 0.6767, 0.4811, 0.942], ["O", 0.2149, 0.7273, 0.68], ["O", 0.2978, 0.0056, 0.8203], ["N", 0.0833, 0.4733, 0.8898], ["N", 0.9833, 0.8075, 0.6741], ["Ge", 0.5536, 0.1441, 0.6455], ["O", 0.3338, 0.1943, 0.9625], ["O", 0.7942, 0.7153, 0.7227], ["Ge", 0.8349, 0.8483, 0.9479], ["N", 0.1691, 0.8543, 0.6237], ["O", 0.0368, 0.6892, 0.728], ["O", 0.4356, 0.6336, 0.91], ["Ge", 0.3437, 0.8502, 0.9488], ["Al", 0.7435, 0.7359, 0.7872], ["Ge", 0.664, 0.9884, 0.6846], ["O", 0.2198, 0.1593, 0.6694], ["O", 0.7156, 0.3436, 0.8079], ["Al", 0.8079, 0.7892, 0.6884], ["O", 0.8956, 0.6044, 0.8639], ["N", 0.8378, 0.6734, 0.9602], ["Ge", 0.5192, 0.975, 0.8913], ["O", 0.5093, 0.5072, 0.6191], ["O", 0.9117, 0.2429, 0.9225], ["O", 0.1921, 0.8652, 0.7741], ["O", 0.1474, 0.3233, 0.9657], ["O", 0.7532, 0.1134, 0.8256], ["Al", 0.3811, 0.9487, 0.7656], ["Ge", 0.2667, 0.4941, 0.894], ["Al", 0.8425, 0.3376, 0.945], ["O", 0.4642, 0.1456, 0.7721], ["O", 0.6976, 0.0236, 0.7207], ["O", 0.686, 0.1548, 0.6691], ["Al", 0.1099, 0.9208, 0.803]]}, "structure_after_r2scan": {"lattice_angstrom": [[9.228, 5.328, 0.0], [-9.228, 5.328, 0.0], [0.0, 0.0, 46.836]], "sites_fractional": [["Si", 0.9974, 0.4958, 0.5859], ["Si", 0.1697, 0.8329, 0.5853], ["Si", 0.0036, 0.9989, 0.5852], ["Si", 0.1703, 0.3345, 0.5869], ["Si", 0.3315, 0.6662, 0.5868], ["Si", 0.3365, 0.1694, 0.5831], ["Si", 0.4983, 0.4977, 0.584], ["Si", 0.6656, 0.8285, 0.5842], ["Si", 0.499, 0.9958, 0.5845], ["Si", 0.6609, 0.3238, 0.5869], ["Si", 0.8298, 0.6608, 0.5834], ["Si", 0.8335, 0.159, 0.5851], ["C", 0.1645, 0.6642, 0.5725], ["C", 0.3347, 0.9988, 0.5715], ["C", 0.1671, 0.1659, 0.5717], ["C", 0.3336, 0.501, 0.5722], ["C", 0.4997, 0.8312, 0.572], ["C", 0.5027, 0.3335, 0.5712], ["C", 0.6653, 0.6634, 0.5705], ["C", 0.8344, 0.9944, 0.5718], ["C", 0.6659, 0.1622, 0.5725], ["C", 0.8288, 0.4926, 0.5727], ["C", 0.001, 0.8307, 0.5721], ["C", 0.9998, 0.3305, 0.5719], ["Si", 0.1661, 0.6659, 0.5318], ["Si", 0.3334, 0.9992, 0.5311], ["Si", 0.1661, 0.1668, 0.5315], ["Si", 0.333, 0.5004, 0.5318], ["Si", 0.4998, 0.8328, 0.5315], ["Si", 0.5011, 0.3338, 0.5311], ["Si", 0.6661, 0.666, 0.5308], ["Si", 0.834, 0.9992, 0.5313], ["Si", 0.6666, 0.1662, 0.5316], ["Si", 0.8319, 0.4977, 0.5317], ["Si", 0.0005, 0.8332, 0.5313], ["Si", 0.0003, 0.3331, 0.5318], ["C", 0.1667, 0.5, 0.518], ["C", 0.3333, 0.8333, 0.518], ["C", 0.1667, 1.0, 0.518], ["C", 0.3333, 0.3333, 0.518], ["C", 0.5, 0.6667, 0.518], ["C", 0.5, 0.1667, 0.518], ["C", 0.6667, 0.5, 0.518], ["C", 0.8333, 0.8333, 0.518], ["C", 0.6667, 1.0, 0.518], ["C", 0.8333, 0.3333, 0.518], ["C", 0.0, 0.6667, 0.518], ["C", 0.0, 0.1667, 0.518], ["Si", 0.1667, 0.5, 0.4776], ["Si", 0.3333, 0.8333, 0.4776], ["Si", 0.1667, 1.0, 0.4776], ["Si", 0.3333, 0.3333, 0.4776], ["Si", 0.5, 0.6667, 0.4776], ["Si", 0.5, 0.1667, 0.4776], ["Si", 0.6667, 0.5, 0.4776], ["Si", 0.8333, 0.8333, 0.4776], ["Si", 0.6667, 1.0, 0.4776], ["Si", 0.8333, 0.3333, 0.4776], ["Si", 0.0, 0.6667, 0.4776], ["Si", 0.0, 0.1667, 0.4776], ["C", 0.1667, 0.6667, 0.4641], ["C", 0.3333, 0.0, 0.4641], ["C", 0.1667, 0.1667, 0.4641], ["C", 0.3333, 0.5, 0.4641], ["C", 0.5, 0.8333, 0.4641], ["C", 0.5, 0.3333, 0.4641], ["C", 0.6667, 0.6667, 0.4641], ["C", 0.8333, 0.0, 0.4641], ["C", 0.6667, 0.1667, 0.4641], ["C", 0.8333, 0.5, 0.4641], ["C", 0.0, 0.8333, 0.4641], ["C", 0.0, 0.3333, 0.4641], ["Si", 0.1667, 0.6667, 0.4238], ["Si", 0.3333, 0.0, 0.4238], ["Si", 0.1667, 0.1667, 0.4238], ["Si", 0.3333, 0.5, 0.4238], ["Si", 0.5, 0.8333, 0.4238], ["Si", 0.5, 0.3333, 0.4238], ["Si", 0.6667, 0.6667, 0.4238], ["Si", 0.8333, 0.0, 0.4238], ["Si", 0.6667, 0.1667, 0.4238], ["Si", 0.8333, 0.5, 0.4238], ["Si", 0.0, 0.8333, 0.4238], ["Si", 0.0, 0.3333, 0.4238], ["C", 1.0, 0.5, 0.4105], ["C", 0.1667, 0.8333, 0.4105], ["C", 0.0, 0.0, 0.4105], ["C", 0.1667, 0.3333, 0.4105], ["C", 0.3333, 0.6667, 0.4105], ["C", 0.3333, 0.1667, 0.4105], ["C", 0.5, 0.5, 0.4105], ["C", 0.6667, 0.8333, 0.4105], ["C", 0.5, 1.0, 0.4105], ["C", 0.6667, 0.3333, 0.4105], ["C", 0.8333, 0.6667, 0.4105], ["C", 0.8333, 0.1667, 0.4105], ["Si", 1.0, 0.5, 0.3701], ["Si", 0.1667, 0.8333, 0.3701], ["Si", 0.0, 0.0, 0.3701], ["Si", 0.1667, 0.3333, 0.3701], ["Si", 0.3333, 0.6667, 0.3701], ["Si", 0.3333, 0.1667, 0.3701], ["Si", 0.5, 0.5, 0.3701], ["Si", 0.6667, 0.8333, 0.3701], ["Si", 0.5, 1.0, 0.3701], ["Si", 0.6667, 0.3333, 0.3701], ["Si", 0.8333, 0.6667, 0.3701], ["Si", 0.8333, 0.1667, 0.3701], ["C", 0.1667, 0.6667, 0.3566], ["C", 0.3333, 0.0, 0.3566], ["C", 0.1667, 0.1667, 0.3566], ["C", 0.3333, 0.5, 0.3566], ["C", 0.5, 0.8333, 0.3566], ["C", 0.5, 0.3333, 0.3566], ["C", 0.6667, 0.6667, 0.3566], ["C", 0.8333, 0.0, 0.3566], ["C", 0.6667, 0.1667, 0.3566], ["C", 0.8333, 0.5, 0.3566], ["C", 0.0, 0.8333, 0.3566], ["C", 0.0, 0.3333, 0.3566], ["H", 0.1667, 0.6667, 0.3338], ["H", 0.3333, 0.0, 0.3338], ["H", 0.1667, 0.1667, 0.3338], ["H", 0.3333, 0.5, 0.3338], ["H", 0.5, 0.8333, 0.3338], ["H", 0.5, 0.3333, 0.3338], ["H", 0.6667, 0.6667, 0.3338], ["H", 0.8333, 0.0, 0.3338], ["H", 0.6667, 0.1667, 0.3338], ["H", 0.8333, 0.5, 0.3338], ["H", 0.0, 0.8333, 0.3338], ["H", 0.0, 0.3333, 0.3338], ["Si", 0.0011, 0.502, 0.0], ["Si", 0.1711, 0.8387, 0.0006], ["Si", 0.9996, 0.0062, 0.9991], ["Si", 0.1641, 0.3339, 0.0003], ["Si", 0.3331, 0.6693, 0.9999], ["Si", 0.3329, 0.1724, 0.9973], ["Si", 0.5002, 0.4998, 0.9984], ["Si", 0.6637, 0.8338, 0.999], ["Si", 0.4999, 0.0031, 0.0005], ["Si", 0.6686, 0.3357, 0.0007], ["Si", 0.8332, 0.6676, 0.9999], ["Si", 0.8319, 0.1706, 0.0033], ["C", 0.1675, 0.6691, 0.0137], ["C", 0.3345, 0.0065, 0.0129], ["C", 0.167, 0.1684, 0.0131], ["C", 0.3341, 0.5015, 0.0122], ["C", 0.5003, 0.8357, 0.0135], ["C", 0.5008, 0.3353, 0.0123], ["C", 0.6662, 0.6675, 0.0126], ["C", 0.8305, 0.0004, 0.0135], ["C", 0.6644, 0.1688, 0.0141], ["C", 0.8338, 0.5028, 0.0138], ["C", 0.0002, 0.8366, 0.0121], ["C", 0.0009, 0.337, 0.0148], ["Si", 0.1669, 0.6666, 0.0537], ["Si", 0.3333, 0.0015, 0.0534], ["Si", 0.1667, 0.1663, 0.0533], ["Si", 0.3336, 0.5002, 0.0532], ["Si", 0.5004, 0.8337, 0.0537], ["Si", 0.4998, 0.3336, 0.0532], ["Si", 0.6664, 0.6663, 0.0533], ["Si", 0.8324, 0.9993, 0.0537], ["Si", 0.6656, 0.1668, 0.0542], ["Si", 0.8333, 0.5007, 0.0538], ["Si", 1.0, 0.8339, 0.0533], ["Si", 0.0008, 0.3346, 0.0543], ["C", 0.1667, 0.5, 0.0671], ["C", 0.3333, 0.8333, 0.0671], ["C", 0.1667, 1.0, 0.0671], ["C", 0.3333, 0.3333, 0.0671], ["C", 0.5, 0.6667, 0.0671], ["C", 0.5, 0.1667, 0.0671], ["C", 0.6667, 0.5, 0.0671], ["C", 0.8333, 0.8333, 0.0671], ["C", 0.6667, 1.0, 0.0671], ["C", 0.8333, 0.3333, 0.0671], ["C", 0.0, 0.6667, 0.0671], ["C", 0.0, 0.1667, 0.0671], ["Si", 0.1667, 0.5, 0.1075], ["Si", 0.3333, 0.8333, 0.1075], ["Si", 0.1667, 1.0, 0.1075], ["Si", 0.3333, 0.3333, 0.1075], ["Si", 0.5, 0.6667, 0.1075], ["Si", 0.5, 0.1667, 0.1075], ["Si", 0.6667, 0.5, 0.1075], ["Si", 0.8333, 0.8333, 0.1075], ["Si", 0.6667, 1.0, 0.1075], ["Si", 0.8333, 0.3333, 0.1075], ["Si", 0.0, 0.6667, 0.1075], ["Si", 0.0, 0.1667, 0.1075], ["C", 0.1667, 0.6667, 0.121], ["C", 0.3333, 0.0, 0.121], ["C", 0.1667, 0.1667, 0.121], ["C", 0.3333, 0.5, 0.121], ["C", 0.5, 0.8333, 0.121], ["C", 0.5, 0.3333, 0.121], ["C", 0.6667, 0.6667, 0.121], ["C", 0.8333, 0.0, 0.121], ["C", 0.6667, 0.1667, 0.121], ["C", 0.8333, 0.5, 0.121], ["C", 0.0, 0.8333, 0.121], ["C", 0.0, 0.3333, 0.121], ["Si", 0.1667, 0.6667, 0.1613], ["Si", 0.3333, 0.0, 0.1613], ["Si", 0.1667, 0.1667, 0.1613], ["Si", 0.3333, 0.5, 0.1613], ["Si", 0.5, 0.8333, 0.1613], ["Si", 0.5, 0.3333, 0.1613], ["Si", 0.6667, 0.6667, 0.1613], ["Si", 0.8333, 0.0, 0.1613], ["Si", 0.6667, 0.1667, 0.1613], ["Si", 0.8333, 0.5, 0.1613], ["Si", 0.0, 0.8333, 0.1613], ["Si", 0.0, 0.3333, 0.1613], ["C", 1.0, 0.5, 0.1746], ["C", 0.1667, 0.8333, 0.1746], ["C", 0.0, 0.0, 0.1746], ["C", 0.1667, 0.3333, 0.1746], ["C", 0.3333, 0.6667, 0.1746], ["C", 0.3333, 0.1667, 0.1746], ["C", 0.5, 0.5, 0.1746], ["C", 0.6667, 0.8333, 0.1746], ["C", 0.5, 1.0, 0.1746], ["C", 0.6667, 0.3333, 0.1746], ["C", 0.8333, 0.6667, 0.1746], ["C", 0.8333, 0.1667, 0.1746], ["Si", 1.0, 0.5, 0.215], ["Si", 0.1667, 0.8333, 0.215], ["Si", 0.0, 0.0, 0.215], ["Si", 0.1667, 0.3333, 0.215], ["Si", 0.3333, 0.6667, 0.215], ["Si", 0.3333, 0.1667, 0.215], ["Si", 0.5, 0.5, 0.215], ["Si", 0.6667, 0.8333, 0.215], ["Si", 0.5, 1.0, 0.215], ["Si", 0.6667, 0.3333, 0.215], ["Si", 0.8333, 0.6667, 0.215], ["Si", 0.8333, 0.1667, 0.215], ["C", 0.1667, 0.6667, 0.2285], ["C", 0.3333, 0.0, 0.2285], ["C", 0.1667, 0.1667, 0.2285], ["C", 0.3333, 0.5, 0.2285], ["C", 0.5, 0.8333, 0.2285], ["C", 0.5, 0.3333, 0.2285], ["C", 0.6667, 0.6667, 0.2285], ["C", 0.8333, 0.0, 0.2285], ["C", 0.6667, 0.1667, 0.2285], ["C", 0.8333, 0.5, 0.2285], ["C", 0.0, 0.8333, 0.2285], ["C", 0.0, 0.3333, 0.2285], ["H", 0.1667, 0.6667, 0.2513], ["H", 0.3333, 0.0, 0.2513], ["H", 0.1667, 0.1667, 0.2513], ["H", 0.3333, 0.5, 0.2513], ["H", 0.5, 0.8333, 0.2513], ["H", 0.5, 0.3333, 0.2513], ["H", 0.6667, 0.6667, 0.2513], ["H", 0.8333, 0.0, 0.2513], ["H", 0.6667, 0.1667, 0.2513], ["H", 0.8333, 0.5, 0.2513], ["H", 0.0, 0.8333, 0.2513], ["H", 0.0, 0.3333, 0.2513], ["Ge", 0.1654, 0.1617, 0.752], ["N", 0.3076, 0.3462, 0.7485], ["Ge", 0.8735, 0.7303, 0.8465], ["N", 0.3326, 0.5491, 0.7966], ["O", 0.0018, 0.2367, 0.6654], ["O", 0.4855, 0.9871, 0.6215], ["Ge", 0.3797, 0.7628, 0.7044], ["Ge", 0.8189, 0.9426, 0.885], ["N", 0.733, 0.3995, 0.7418], ["O", 0.4934, 0.9998, 0.9654], ["O", 0.8384, 0.1895, 0.9687], ["N", 0.4874, 0.8404, 0.6734], ["O", 0.7443, 0.1394, 0.7691], ["N", 0.9807, 0.0131, 0.9622], ["O", 0.6725, 0.9485, 0.9006], ["Al", 0.855, 0.2928, 0.8308], ["O", 0.5939, 0.3604, 0.8583], ["O", 0.4928, 0.9338, 0.8558], ["Ge", 0.6556, 0.656, 0.6345], ["O", 0.7747, 0.8123, 0.8583], ["O", 0.2014, 0.1025, 0.7854], ["Ge", 0.9873, 0.7985, 0.6352], ["O", 0.3798, 0.8845, 0.7293], ["O", 0.3313, 0.6888, 0.6209], ["O", 0.3729, 0.8611, 0.9122], ["O", 0.9617, 0.8128, 0.7741], ["O", 0.5248, 0.4421, 0.7091], ["Al", 0.9929, 0.3309, 0.6331], ["Ge", 0.9787, 0.5517, 0.8926], ["Ge", 0.2239, 0.5271, 0.8275], ["O", 0.0598, 0.7093, 0.9134], ["Al", 0.3807, 0.1589, 0.7987], ["O", 0.911, 0.4928, 0.6856], ["O", 0.6413, 0.2954, 0.6229], ["Ge", 0.0188, 0.6737, 0.9497], ["Ge", 0.8631, 0.404, 0.7183], ["O", 0.5434, 0.3744, 0.9162], ["N", 0.0174, 0.9905, 0.6246], ["Ge", 0.9058, 0.0611, 0.6443], ["O", 0.8585, 0.8482, 0.9113], ["N", 0.8132, 0.9473, 0.6741], ["O", 0.3488, 0.1798, 0.6175], ["Al", 0.3782, 0.3285, 0.9368], ["Ge", 0.0837, 0.8331, 0.7466], ["O", 0.4924, 0.9107, 0.7949], ["N", 0.8379, 0.1518, 0.6214], ["O", 0.9365, 0.3003, 0.725], ["O", 0.4802, 0.3456, 0.8048], ["O", 0.6659, 0.8153, 0.6194], ["N", 0.8208, 0.6615, 0.6205], ["N", 0.9914, 0.5025, 0.9633], ["Al", 0.9518, 0.2729, 0.8865], ["O", 0.9527, 0.1157, 0.8758], ["O", 0.9878, 0.482, 0.6208], ["N", 0.1644, 0.3371, 0.6224], ["O", 0.5592, 0.1423, 0.9007], ["Ge", 0.489, 0.6591, 0.9465], ["N", 0.6605, 0.8163, 0.961], ["Al", 0.6765, 0.2623, 0.7721], ["O", 0.7435, 0.8804, 0.786], ["Ge", 0.6655, 0.5306, 0.734], ["Ge", 0.0438, 0.6788, 0.6888], ["O", 0.8187, 0.2989, 0.8674], ["O", 0.9836, 0.0958, 0.7494], ["Ge", 0.6516, 0.4358, 0.8249], ["N", 0.8075, 0.4395, 0.9149], ["O", 0.0304, 0.8695, 0.8324], ["Ge", 0.6529, 0.3237, 0.8913], ["O", 0.0377, 0.3946, 0.8236], ["Ge", 0.3701, 0.4598, 0.7159], ["O", 0.3908, 0.6316, 0.725], ["N", 0.3465, 0.6839, 0.9628], ["N", 0.6049, 0.5804, 0.7652], ["N", 0.3629, 0.0353, 0.6652], ["O", 0.6637, 0.6479, 0.6705], ["N", 0.5062, 0.5004, 0.96], ["N", 0.1785, 0.8336, 0.9636], ["O", 0.233, 0.6979, 0.8292], ["N", 0.7535, 0.6229, 0.8174], ["O", 0.2839, 0.4306, 0.6841], ["Al", 0.1914, 0.305, 0.6587], ["O", 0.2586, 0.3413, 0.9124], ["Al", 0.9903, 0.1848, 0.9501], ["Ge", 0.256, 0.0504, 0.6933], ["O", 0.3169, 0.4993, 0.8568], ["Al", 0.3457, 0.8189, 0.6452], ["Al", 0.3738, 0.8721, 0.8285], ["O", 0.6865, 0.3447, 0.9651], ["Ge", 0.4223, 0.475, 0.7806], ["N", 0.1741, 0.0154, 0.7271], ["Al", 0.2217, 0.0464, 0.6379], ["Al", 0.8446, 0.1233, 0.7394], ["Ge", 0.6887, 0.9956, 0.7975], ["Al", 0.6793, 0.4815, 0.9426], ["O", 0.2181, 0.7108, 0.6788], ["O", 0.3158, 0.001, 0.8189], ["N", 0.0927, 0.4705, 0.8885], ["N", 0.9996, 0.8094, 0.6747], ["Ge", 0.5519, 0.1423, 0.6454], ["O", 0.3368, 0.1929, 0.9628], ["O", 0.8072, 0.6986, 0.7208], ["Ge", 0.8363, 0.8454, 0.9481], ["N", 0.1737, 0.851, 0.6236], ["O", 0.0601, 0.6854, 0.7264], ["O", 0.4427, 0.6343, 0.9097], ["Ge", 0.3458, 0.8474, 0.9489], ["Al", 0.7604, 0.7274, 0.7854], ["Ge", 0.6663, 0.9815, 0.6835], ["O", 0.1982, 0.1429, 0.6698], ["O", 0.7325, 0.3351, 0.8076], ["Al", 0.8135, 0.7839, 0.6881], ["O", 0.9047, 0.6005, 0.8631], ["N", 0.8399, 0.6715, 0.9601], ["Ge", 0.5266, 0.9704, 0.8914], ["O", 0.5087, 0.5058, 0.6192], ["O", 0.9168, 0.2427, 0.9228], ["O", 0.2146, 0.8603, 0.7734], ["O", 0.1482, 0.3206, 0.9659], ["O", 0.7712, 0.1047, 0.8255], ["Al", 0.4044, 0.9396, 0.7647], ["Ge", 0.2759, 0.4938, 0.8936], ["Al", 0.845, 0.3356, 0.9455], ["O", 0.4845, 0.1358, 0.7708], ["O", 0.6926, 0.0045, 0.7202], ["O", 0.6743, 0.149, 0.6713], ["Al", 0.1299, 0.9152, 0.8024]]}, "definitions": "The barrier for holes is the channel's valence edge less the insulator's, and that for electrons is the insulator's conduction edge less the channel's. By our own rule, the glass's valence edge passes over one filled level for every 20 anions, which in oxides usually puts it 0.2 to 0.7 eV under the highest, and with nitrogen can put it further. Its conduction edge passes over up to as many empty levels that are spread over fewer than ten atoms.", "run_times": ["r²SCAN and HSE06 on the channel's crystal (8 atoms): 8 s on 16 vCPUs (Intel Xeon).", "melt, quench and vibrations of the glass with PET-MAD, 6 runs (123 atoms): 1,290 to 2,899 s each on 4 vCPUs (AMD EPYC, Intel Xeon).", "r²SCAN relaxation of the glass in the DFT code, 6 runs (123 atoms): 88 to 394 s each on 16 vCPUs (AMD EPYC, Intel Xeon).", "levels of the glass in the DFT code, once with HSE06 and twice with dielectric-dependent PBE0, 6 runs (123 atoms): 463 to 954 s each on 16 vCPUs (AMD EPYC, Intel Xeon).", "melt and quench of the insulator on the channel with PET-MAD, 10 runs (294 atoms): 777 to 1,402 s each on 16 vCPUs (AMD EPYC, Intel Xeon).", "r²SCAN relaxation of the stack in the DFT code, 10 runs (390 atoms): 213 to 458 s each on 16 vCPUs (AMD EPYC, Intel Xeon)."]}